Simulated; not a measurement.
{"formula": "URh2Ge2", "space_group": "I4/mmm", "property": "magnetic ground state among collinear orders", "method": {"name": "r²SCAN", "program": "dft", "known_error": "On compounds of Ce, Yb and the actinides in our tests, it told rightly whether a magnet has a net moment or is an antiferromagnet in 29 of 41, and gave moments to 30 of 43 that have no magnetic order. Its competing phases and elements may have used any of our builds. Put on one zero, their energies agreed within 0.13 meV per atom in nine of ten, but about one magnetic run in fifty ended in another state."}, "notes": ["The moments are spins alone, and a site's is that within a sphere whose radius is about 0.4 of its atom's shortest bond.", "The values with spin–orbit coupling rest on a further run, with no atom moved and the spins started along c. All the others leave it out. A small change in an actinide's spin doesn't show that the coupling matters little.", "A partly filled 5f shell has several states in r²SCAN, and a calculation can end in one that is up to 0.1 eV per atom above the lowest, with another gap and another ranking of the magnetic orders. In our tests, r²SCAN's volumes for metals with moments on uranium ran from 4% too small to 7% too large.", "The moments on uranium are the spins alone, without the orbital moment, which opposes the spin and is usually as large or larger. The real moments on uranium, and their order, may be quite different, and in many such metals they vanish.", "The fillings of the 5f orbitals in these states weren't compared, so some of the difference between them may not be a coupling of the spins.", "DFT can miss strong correlation in the 5f bands of uranium, so the real states at the Fermi level may be quite different.", "r²SCAN can give a metal moments that are too large, or that the real one lacks, and can choose the wrong order."], "caution": "Some of these results are doubtful; see the notes after them.", "structure": {"cell": {"a": 4.153, "c": 10.256}, "sites": [["U", "2a", 0, 0, 0], ["Rh", "4d", 0, 0.5, 0.25], ["Ge", "4e", 0, 0, 0.3785]], "relaxed_in": "r²SCAN", "starting_structure": "a calculated one from the Materials Project"}, "values": {"magnetic_order": "antiferromagnetic", "kind_of_order_is_decided_in_this_method": true, "net_moment_μB_per_formula_unit": 0.0, "site_moments_μB": {"U": [2.49, -2.49]}, "with_spin_orbit": {"sizes_of_spin_moments_μB": {"U": 2.3}}, "without_it_on_the_same_k_points": {"sizes_of_spin_moments_μB": {"U": 2.49}}, "list_of_orders": [{"order": "spins opposed in none of the U–U pairs at 4.16 Å, none at 5.88 Å and all at 5.90 Å", "energy_meV_per_magnetic_atom": -222}, {"order": "the ground state's order (spins opposed in all of the U–U pairs at 4.16 Å, none at 5.88 Å and half at 5.90 Å)", "energy_meV_per_magnetic_atom": -185}, {"order": "parallel spins", "energy_meV_per_magnetic_atom": 0}, {"order": "spins opposed in half of the U–U pairs at 4.16 Å, all at 5.88 Å and half at 5.90 Å", "energy_meV_per_magnetic_atom": 17.8}]}, "ground_state": {"method": "r²SCAN", "program": "dft", "energy_above_hull_meV_per_atom": 0}, "notes_on_the_results": {"notes": ["By their coarse meshes of k-points, the list's energies can be several meV off.", "Spins are opposed in all of the U–U pairs at 4.15 Å and in none at 5.87 Å. The spins form alternating (110) layers, 2.9 Å apart.", "This is the lowest state found from five collinear starts. The list's distances and energies, per U, are from rougher runs with fewer k-points, on the structure relaxed from parallel spins. With the two compared states relaxed and with the full k-points, this state lies 71 meV per U below parallel spins. The order that is lowest in the list was relaxed too, and ended clearly higher. The list leaves out the state without moments, which lies at +838.", "The list's differences are far larger than the final runs', so its states probably have other fillings of the orbitals, and those differences aren't couplings of the spins."]}}